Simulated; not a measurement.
{"formula": "GeTaS2", "space_group": "P6_3/mmc", "property": "relaxed structure and formation energy", "method": {"name": "r²SCAN", "program": "dft", "known_error": "On compounds other than oxides and halides in our tests, it missed measured formation enthalpies by 0.06 eV per atom and volumes by 1.6% on average. Its competing phases and elements may have used any of our builds. Put on one zero, their energies agreed within 0.13 meV per atom in nine of ten, but about one magnetic run in fifty ended in another state."}, "notes": ["A learned potential took the relaxation's first steps, and DFT finished it. No distortion of lower symmetry was looked for, except any that an order of spins or orbitals brings, so the crystal may be unstable against one.", "The values with spin–orbit coupling rest on a further run, with no atom moved. All the others leave it out.", "The hull is built from a list of measured and predicted phases of these elements, in the same method. Most of those were relaxed by a learned potential and then loosely by DFT, which in a few left the potential's cell as it was.", "In our tests the cohesive energies of 22 transition metals missed by 0.4 eV per atom on average, and a compound carries its elements' errors in proportion.", "The states at the Fermi level are averaged over about 0.1 eV.", "Our list of phases has no other structure of this formula, so none was compared."], "structure": {"cell": {"a": 3.271, "c": 16.858}, "sites": [["Ge", "2a", 0, 0, 0], ["Ta", "2c", "1/3", "2/3", 0.25], ["S", "4e", 0, 0, 0.1568]], "relaxed_in": "r²SCAN", "before_relaxation": {"source": "a calculated one from the Alexandria database", "space_group": "P6_3/mmc", "cell": {"a": 3.28, "c": 17.016}, "sites": [["Ge", "2a", 0, 0, 0], ["Ta", "2c", "1/3", "2/3", 0.25], ["S", "4e", 0, 0, 0.1567]]}}, "values": {"formation_energy_eV_per_atom": -0.77, "energy_above_hull_meV_per_atom": 130, "cohesive_energy_eV_per_atom": 5.21, "band_gap_eV": 0.0, "states_at_fermi_level_per_eV_per_atom": 0.3, "unenhanced_sommerfeld_coefficient_mJ_per_K2_per_mol_of_atoms": 0.7, "density_g_per_cm3": 6.76, "volume_Å3_per_atom": 19.52, "magnetic_order": "none", "formation_energy_with_spin_orbit_eV_per_atom": -0.767, "band_gap_with_spin_orbit_eV": 0.0, "states_at_fermi_level_with_spin_orbit_per_eV_per_atom": 0.29, "dimensions_of_bonding": 3, "is_polar": false, "nearest_neighbours_Å": {"Ta–S": 2.46, "Ge–S": 2.64}, "neighbours": {"Ge": "2 S at 2.64 Å (180° apart)", "Ta": "6 S at 2.46 Å and 6 Ta at 3.27 Å [TaS₆ trigonal prism]", "S": "3 Ta at 2.46 Å and 1 Ge at 2.64 Å"}, "shortest_distances_of_other_pairs_Å": {"Ge–Ge": 3.27}, "lowest_mixture_of_other_formulas": [{"formula": "GeTa3S6", "space_group": "P6_3/mcm", "share_of_atoms": 0.833, "formation_energy_eV_per_atom": -1.08, "structure_is_by_analogy": true}, {"formula": "Ge", "share_of_atoms": 0.167}], "energy_above_that_mixture_meV_per_atom": 130}, "notes_on_the_results": {"notes": ["Through its 6 S, Ta shares edges with 6 Ta. That count leaves out Ge.", "The formation energy is relative to diamond Ge, bcc Ta and orthorhombic S₈.", "The relaxed crystal is itself among the listed phases, one built by analogy with a form of SnTaS₂.", "No lower state came from starting with parallel or opposed spins."]}, "run_times": {"relaxation_and_ground_state": ["The learned potential PET-MAD, first guess at the structure, which DFT may not use (8 atoms): 15 s on 4 vCPUs (AMD EPYC).", "r²SCAN single point, 8 runs (8 atoms): from 6 s (363 k-points, light settings) to 13 s (363 k-points, spin-polarised, light settings) on 4 vCPUs, summing to 70 s.", "r²SCAN single point, 3 runs (spin-polarised, light settings): from 11 s (16 atoms, 216 k-points) to 28 s (32 atoms, 108 k-points) on 16 vCPUs, summing to 55 s.", "r²SCAN relaxation (8 atoms, 363 k-points, 5 steps): 10 s on 4 vCPUs (Intel Xeon).", "r²SCAN relaxation (8 atoms, 675 k-points, 5 steps): 8 s on 16 vCPUs (AMD EPYC).", "r²SCAN single point with band energies (8 atoms, 432 k-points, bands at 138 k-points): 14 s on 4 vCPUs (AMD EPYC).", "r²SCAN single point with density of states (8 atoms, 162 k-points, 1,296-point k-mesh for the density of states): 15 s on 4 vCPUs (AMD EPYC).", "r²SCAN+SOC single point with density of states (8 atoms, 162 k-points, 1,296-point k-mesh for the density of states): 13 s on 16 vCPUs (AMD EPYC).", "Together these used 29 vCPU-minutes."]}}